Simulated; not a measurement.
{"formula": "Fr2Cu3NiF10", "space_group": "P-1", "property": "magnetic ground state among collinear orders", "method": {"name": "r²SCAN+U (U = 2.4 eV on Ni)", "program": "dft", "known_error": "On oxides and halides with a U in our tests, it told rightly whether a magnet has a net moment or is an antiferromagnet in 158 of 184, missed measured ordered moments by 0.3 μB on average, and gave an order to 10 of 11 that really have none."}, "notes": ["The moments are spins alone, and a site's is that within a sphere whose radius is about 0.4 of its atom's shortest bond.", "A label such as Cu1 counts that element's sites, in the structure's order.", "The values with spin–orbit coupling rest on a further run, with no atom moved and the spins started along c. All the others leave it out.", "Nearly all the compounds of Fr from which the hull is built are copies of like elements' compounds, so a missing competing phase is likelier than usual."], "caution": "Some of these results are doubtful; see the notes after them.", "values": {"magnetic_order": "ferrimagnetic", "kind_of_order_is_decided_in_this_method": true, "net_moment_μB_per_formula_unit": 1.0, "magnetisation_T": 0.046, "site_moments_μB": {"Cu1": 0.76, "Cu2": 0.72, "Cu3": 0.78, "Ni": -1.72, "F1": 0.04, "F3": 0.06, "F4": 0.1, "F5": 0.03}, "with_spin_orbit": {"sizes_of_spin_moments_μB": {"Cu": 0.75, "Ni": 1.72}, "net_spin_moment_μB_per_formula_unit": 0.99}, "without_it_on_the_same_k_points": {"sizes_of_spin_moments_μB": {"Cu": 0.75, "Ni": 1.72}, "net_spin_moment_μB_per_formula_unit": 1.0}, "list_of_orders": [{"order": "the ground state's order (spins opposed in none of the Cu1–Cu3 pairs at 3.26 Å, none of the Cu1–Cu2 pairs at 3.53 Å, all of the Cu3–Ni pairs at 3.57 Å, all of the Cu1–Ni pairs at 3.59 Å and all of the Cu2–Ni pairs at 3.66 Å)", "energy_meV_per_magnetic_atom": -23}, {"order": "spins opposed in half of the Cu1–Cu3 pairs at 3.26 Å, half of the Cu1–Cu2 pairs at 3.53 Å, all of the Cu3–Ni pairs at 3.57 Å, half of the Cu1–Ni pairs at 3.59 Å and all of the Cu2–Ni pairs at 3.66 Å", "energy_meV_per_magnetic_atom": -19.1}, {"order": "spins opposed in half of the Cu1–Cu3 pairs at 3.26 Å, none of the Cu1–Cu2 pairs at 3.53 Å, half of the Cu3–Ni pairs at 3.57 Å, all of the Cu1–Ni pairs at 3.59 Å and all of the Cu2–Ni pairs at 3.66 Å", "energy_meV_per_magnetic_atom": -18.3}, {"order": "spins opposed in all of the Cu1–Cu3 pairs at 3.26 Å, all of the Cu1–Cu2 pairs at 3.53 Å, all of the Cu3–Ni pairs at 3.57 Å, none of the Cu1–Ni pairs at 3.59 Å and all of the Cu2–Ni pairs at 3.66 Å", "energy_meV_per_magnetic_atom": -15.6}, {"order": "parallel spins", "energy_meV_per_magnetic_atom": 0}]}, "structure": {"cell": {"a": 6.499, "b": 7.059, "c": 7.195, "alpha": 61.9, "beta": 62.74, "gamma": 68.31}, "sites": [["Fr", "2i", 0.3993, 0.3696, 0.3687], ["Cu", "1a", 0, 0, 0], ["Cu", "1c", 0, 0.5, 0], ["Cu", "1d", 0.5, 0, 0], ["Ni", "1b", 0, 0, 0.5], ["F", "2i", 0.0306, 0.6743, 0.6936], ["F", "2i", 0.1089, 0.0349, 0.6967], ["F", "2i", 0.2132, 0.276, 0.9037], ["F", "2i", 0.306, 0.8284, 0.0145], ["F", "2i", 0.338, 0.9511, 0.3079]], "relaxed_in": "r²SCAN+U (U = 2.4 eV on Ni)", "starting_structure": "a guess, made by putting other elements into another crystal's structure, with its cell estimated from like compounds, by learned potentials and a fit to DFT's volumes"}, "ground_state": {"method": "r²SCAN+U", "program": "dft", "energy_above_hull_meV_per_atom": 0}, "notes_on_the_results": {"notes": ["By their coarse meshes of k-points, the list's energies can be several meV off.", "Spins are parallel out to 3.53 Å, and opposed in all of the Cu3–Ni pairs at 3.58 Å and in all of the Cu1–Ni pairs at 3.60 Å.", "This is the lowest state found from 33 collinear starts. The list's distances and energies, per Cu or Ni atom, are from rougher runs with fewer k-points, on the structure relaxed from parallel spins. With the two compared states relaxed and with the full k-points, this state lies 24 meV per Cu or Ni atom below parallel spins. The list leaves out further states, from −17.6 up.", "The crystal has moments on Cu, which has no U, and in our tests on such compounds the gap in r²SCAN+U was typically a third of HSE06's."]}}